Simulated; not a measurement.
{"formula": "K2CoCl2F4", "space_group": "C2/m", "property": "magnetic ordering temperature, exchange couplings and magnons", "method": {"name": "r²SCAN+U (U = 2.3 eV on Co) fit to collinear orders' energies, with a classical Monte Carlo", "program": "The DFT code and UppASD 6.0.2", "known_error": "On oxides and fluorides with a U it was mostly too low, and came within a quarter of the measured ordering temperature for 7 of 9 in our first test but only 1 of 11 in a second, where it gave 0.1 to 2 times the measured one, and it was far too high for a ferromagnetic iodide."}, "notes": ["The couplings are from the energies of collinear orders, with the relaxed crystal held. 14 runs were made, in cells of up to 36 atoms. The k-meshes have 16 to 36 points.", "The magnons are from linear spin-wave theory without anisotropy.", "The Curie–Weiss temperature is much rougher than an ordering temperature, and can have the wrong sign where couplings compete.", "A coupling's neighbours are the number of such pairs that an atom of its first site has, on average.", "With the same couplings, quantum spins S would have mean-field and Curie–Weiss temperatures (S + 1)/S times as large as these classical ones.", "With a U the couplings and magnons may still be too strong. Classical spins order too low, which can hide that in the temperature.", "The remaining notes are on the crystal's structure and ground state.", "In our tests on five chlorides and bromides, the gap in r²SCAN with a U was up to 1.5 eV too narrow. We have tested no fluoride, whose gap may be several eV too narrow.", "r²SCAN+U can choose the wrong magnetic order, or give one to a crystal that really has none.", "With a U, an order of the d orbitals can distort a crystal far more than it really does."], "structure": {"cell": {"a": 10.149, "b": 6.295, "c": 6.504, "beta": 126.89}, "sites": [["K", "4i", 0.2574, 0, 0.7915], ["Co", "2a", 0, 0, 0], ["Cl", "4i", 0.2729, 0, 0.3166], ["F", "8j", 0.0307, 0.2021, 0.8389]], "relaxed_in": "r²SCAN+U (U = 2.3 eV on Co)", "starting_structure": "a calculated one, made by putting other elements into a structure from the Materials Project or the Crystallography Open Database and relaxing it with the learned potential PET-OMat"}, "values": {"neel_temperature_K": 1.3, "mean_field_temperature_K": 2.0, "curie_weiss_temperature_K": -2.3, "model_keeps_the_order": true, "magnon_bandwidth_meV": 1.1, "fastest_magnon_speed_km_per_s": 1.2, "slowest_magnon_speed_km_per_s": 0.27, "mean_spins_with_what_they_induce_μB": {"Co": 1.0}, "chief_couplings": [{"pair": "Co–Co", "distance_Å": 5.97, "neighbours": 4, "spins": "parallel", "J_meV": -0.01}, {"pair": "Co–Co", "distance_Å": 6.19, "neighbours": 4, "spins": "opposed", "J_meV": -0.05}, {"pair": "Co–Co", "distance_Å": 8.13, "neighbours": 2, "spins": "opposed", "J_meV": -0.18}]}, "ground_state": {"method": "r²SCAN+U", "program": "dft", "energy_above_hull_meV_per_atom": 129, "magnetic_order": "antiferromagnetic"}, "notes_on_the_results": {"notes": ["They are fitted to E = −Σ J e·e over pairs of unit vectors, so a positive J favours parallel spins. There are 5 couplings, out to 8.1 Å, which take in those of longer bonds. Of the couplings, 2 are too small to tell from none, and taken as none. The fit misses the energies by 0.01 meV per spin, where those energies span 0.56 meV per spin.", "All of one atom's couplings add up to: Co +0.52 meV. In such a sum each counts as positive where it favours this order. In the model, parallel spins lie 0.55 meV per spin above this order, with the structure held.", "In the model this order is stable against every small turn, so no spiral, canting or other order lies lower.", "The remaining notes are on the crystal's structure and ground state.", "The crystal's relaxation began in space group I4/mmm with 9 atoms in the primitive cell, and didn't keep that symmetry."]}, "run_times": {"this_property": ["r²SCAN+U single point, 2 runs (18 atoms, 36 k-points, spin-polarised): 23 to 36 s each on 4 vCPUs (Intel Xeon).", "r²SCAN+U single point, 12 runs (36 atoms, spin-polarised): from 17 s (18 k-points) to 67 s (16 k-points) on 16 vCPUs (Intel Xeon), summing to 6.2 min.", "UppASD, classical Heisenberg Monte Carlo temperature scan with the model's ground state and spin waves (2 spins and 10 couplings per cell, supercells of some thousands of spins): 26 s on 16 vCPUs (AMD EPYC).", "Together these used 1.8 vCPU-hours."]}}